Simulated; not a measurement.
{"step": "Mo((CH3)3CN)(NH3)* → Mo((CH3)3CN)(NH2)* + H*", "face": "β-Mo₂N(001)", "about": "Part of a network of reactions for the thermal atomic layer deposition of Mo2N on itself. The slab was cut from the crystal at rev-vdW-DF2's lattice (a = 4.244, c = 7.987 Å), and is 10.3 Å thick, with its lowest 67% of atoms held and Mo and N outermost. In rev-vdW-DF2 it had the lowest surface energy of 12 endings with the film's own formula, of 8 low-index faces that aren't polar, each in its smallest cell. In rev-vdW-DF2's tests of this slab with Cl, CO and an adatom, a finer k-mesh than the energies' moved an energy of adsorption by up to 0.03 eV (1.3%), a wider cell (where the site was the same) by 0.01 eV (0.4%), and more held layers by 0.01 eV (0.6%), where the percentages are of those energies' mean size. In rev-vdW-DF2 3.5% of the bulk crystal's phonon modes are imaginary, down to 125i cm⁻¹, so it may distort, though this slab didn't. By that functional's static energies this ending would take up more N wherever the film is stable, so a lone fragment here binds to a face that would probably be partly covered. Vibrations are taken on a rigid slab, so by the reduced mass the stretch of a bond to one of its N, other than H's, can be a quarter or more too low. The film is taken to be this form of the crystal, though it may grow in another, or be amorphous.", "method": "Plane-wave PAW DFT in our DFT code. rev-vdW-DF2 made the structures and vibrations, from starts that learned potentials proposed, and r²SCAN+rVV10, optB88-vdW and RPBE are single points on those structures. optB88-vdW is close kin to rev-vdW-DF2, so their agreement shows little, and RPBE has no dispersion, so it binds large fragments too weakly. A star marks what is adsorbed. Each fragment is alone in its cell on a clean face, where a film that grows is crowded and rough. Energies are electronic, with no zero-point energy unless they say so. The slab is Mo72N36, with its lowest 72 atoms held, in a cell of 1.08 nm² by 27.5 Å, with a dipole correction. Its k-mesh is 2×2 shifted for structures and 3×3 shifted for energies, which are extrapolated from a Gaussian smearing of 0.2 eV. Each energy had a search for lower electronic states. rev-vdW-DF2's also tested for a magnet, and the other methods have spin only where it found one. Wavenumbers are with the slab held still, so by the reduced mass the stretch of a bond to one of its atoms is too low, by up to about half where that atom is much the lighter. Reactants and products are each at their lowest found, and apart, from runs that aren't among those timed here. Atoms count as bonded within 1.22 times the sum of their covalent radii plus 0.1 Å, and hollows of different stacking aren't told apart.", "search": "The learned potential PET-MAD began 18 scans and 40 guesses with the bonds half made, and refined the lowest, which it also tried at 24 other places. Another learned potential climbed from 32 copies of the lowest tops. DFT tried 3 of the lowest paths, and a lower one may exist. Moves between sites and conformers are taken to be faster than the step. One calculator jumped between all these structures, which is the likely cause of any warning on its trajectory's energy.", "known_errors": ["Against 15 barriers of small molecules on Ru, Rh, Ir and NiAl, derived from measurements (three are those of functionals that match molecular beams, one of them RPBE), the mean absolute error was 0.41 eV (46% of the mean size) in rev-vdW-DF2, 0.50 (55%) in r²SCAN+rVV10, 0.35 (39%) in optB88-vdW and 0.16 (18%) in RPBE. On average rev-vdW-DF2 put the 7 from the gas 0.56 eV (77%) too low, the 5 splittings on the surface 0.29 eV (31%) too low and the 3 recombinations 0.28 eV (22%) too high. In rev-vdW-DF2, 29 differences between them of over 0.2 eV (0.87 on average) were 58% off, and 86% had the right sign. So rev-vdW-DF2 missed our pass mark (0.2 eV and 25%, with differences under 50% off and 85% right in sign). RPBE met it. Trends between faces are barely tested. No measured case had a halogen, a precursor or a large ligand, or was on Mo or a silicide.", "In all 26 whole reactions that were checked against tabulated enthalpies (of metal halides, carbonyls and RuO₄), all four methods put the way from the gaseous precursor to the film too far uphill, by a mean 1.6 to 1.9 eV a molecule (47% to 57% of the mean size). Their spread doesn't show this error, and how it's shared among the steps is unknown.", "A random 162 steps were searched again on PET-MAD alone, about three times as hard and from another seed. In rev-vdW-DF2 its top was over 0.1 eV lower (about 14% of a typical barrier) in 24, and that much higher in 11. Only 10 of the lower ones were converged saddles that lead to the products, and those were at most 0.5 eV lower.", "As a test of the program alone, VASP made r²SCAN+rVV10 single points on the same structures for 1099 steps of smaller fragments without spin. Its barriers differed from our DFT code's by a mean 0.004 eV (0.6% of their mean size), and by at most 0.03."], "outcome": "The top is a saddle that was converged on DFT's forces, with a negative curvature along its mode. DFT relaxations from its two sides gave the structures before and after it. Those could stop at 0.05 eV/Å, so either may be a shelf and no true minimum.", "top_above_the_reactants_eV": {"rev-vdW-DF2": 0.27, "r²SCAN+rVV10": 0.32, "optB88-vdW": 0.33, "RPBE": 0.39, "range": "0.12 eV, 37% of their mean size (0.06 eV without RPBE)"}, "reaction_energy_eV": {"rev-vdW-DF2": -1.47, "r²SCAN+rVV10": -1.5, "optB88-vdW": -1.39, "RPBE": -1.27, "range": "0.23 eV, 16% of their mean size (0.11 eV without RPBE)", "signs": "agree"}, "rates": {"about": "By transition-state theory, at kT/h over the highest in free energy of the top and the two sides, with no tunnelling, diffusion or count of equivalent paths. Where two fragments meet, a constant is per site, and is to be multiplied by both coverages. The adsorbate's atoms vibrate harmonically on a rigid slab, with imaginary modes and those under 50 cm⁻¹ raised to that, which understates the entropy of what is loosely bound.", "°C": [200, 300, 400], "forward": {"rev-vdW-DF2_zero_point_change_to_the_top_eV": -0.17, "rev-vdW-DF2_prefactor_over_the_top_at_300_°C_per_s": "2.7e+12", "log10_rate_constant_per_s": {"rev-vdW-DF2": [11.4, 11.6, 11.7], "r²SCAN+rVV10": [10.8, 11.1, 11.3], "optB88-vdW": [10.7, 11.0, 11.2], "RPBE": [10.0, 10.5, 10.8], "range": [1.4, 1.1, 0.9], "range_without_RPBE": [0.7, 0.6, 0.5]}}, "backward": {"rev-vdW-DF2_zero_point_change_to_the_top_eV": 0.02, "rev-vdW-DF2_prefactor_over_the_top_at_300_°C_per_s": "1.7e+13", "log10_rate_constant_per_s": {"rev-vdW-DF2": [-5.4, -2.1, 0.2], "r²SCAN+rVV10": [-6.4, -2.9, -0.5], "optB88-vdW": [-5.3, -2.1, 0.2], "RPBE": [-4.7, -1.5, 0.7], "range": [1.7, 1.4, 1.2], "range_without_RPBE": [1.1, 0.8, 0.7]}}}, "in_rev-vdW-DF2": {"apart": {"Mo((CH3)3CN)(NH3)*": "Mo to 4 Mo; N to 2 Mo", "Mo((CH3)3CN)(NH2)*": "Mo to 4 Mo; N to 1 Mo (×2)", "H*": "H to 4 Mo"}, "along_the_path": {"before": {"eV_against_the_top_on_the_structures_mesh": -0.25, "parting_N16–H17_Å": 1.03, "bonded": "Mo to 4 Mo; N to 1 Mo"}, "top": {"eV_against_the_top_on_the_structures_mesh": 0.0, "parting_N16–H17_Å": 1.28, "bonded": "Mo to 4 Mo; N to 1 Mo (×2); H to 1 Mo"}, "after": {"eV_against_the_top_on_the_structures_mesh": -1.65, "parting_N16–H17_Å": 2.92, "bonded": "Mo to 4 Mo; N to 1 Mo (×2); H to 4 Mo"}}, "at_the_top": {"bonds_to_the_slab_Å": {"Mo1–Mo(s)": [2.64, 2.65, 2.8, 2.8], "N15–Mo(s)": [2.05], "N16–Mo(s)": [2.33], "H17–Mo(s)": [1.93]}, "own_bonds_Å": {"C2–C6": 1.54, "C6–C7": 1.54, "C6–C11": 1.54, "Mo1–N15": 1.88, "C6–N15": 1.46, "Mo1–N16": 2.23, "N16–H17": 1.28}, "bader_charge_e": -0.47, "bader_charges_e": {"Mo1": 0.62, "C2": 0.01, "C6": 0.38, "C7": 0.01, "C11": 0.0, "N15": -1.11, "N16": -1.12}, "work_function_eV": {"clean": 4.15, "with_it": 3.1}, "d_band_centre_of_the_bonded_atoms_when_clean_eV": -0.3, "largest_move_of_a_slab_atom_Å": 0.16, "wavenumbers_cm-1": "1021i 50 65 71 102 124 131 181 205 215 241 272 291 294 304 354 360 389 447 493 507 557 637 773 883 892 898 924 987 999 1011 1160 1173 1190 1193 1309 1319 1348 1399 1406 1418 1422 1427 1441 1449 1495 2840 2854 2910 2961 2966 2972 2991 3012 3015 3291 3378", "structure_Å": "Mo1 0.00 0.00 1.54; C2 1.69 3.40 2.99; H3 2.09 3.85 3.91; H4 0.61 3.61 2.93; H5 2.20 3.88 2.14; C6 1.95 1.88 2.96; C7 3.46 1.61 2.95; H8 3.67 0.53 2.85; H9 3.94 1.98 3.87; H10 3.93 2.15 2.10; C11 1.32 1.22 4.20; H12 1.49 0.13 4.18; H13 1.74 1.62 5.13; H14 0.23 1.41 4.21; N15 1.34 1.30 1.77; N16 -1.59 -1.48 2.04; H17 -2.45 -2.08 1.30; H18 -1.23 -2.28 2.57; H19 -2.29 -0.99 2.62; Mo(s) 1.53 1.51 -0.26; Mo(s) -1.52 -1.49 -0.28; Mo(s) -1.38 1.42 -0.22; Mo(s) 1.39 -1.42 -0.21"}}, "doubts": ["Some of these results are doubtful; see the notes after them."], "notes_on_the_results": {"doubts": ["Mo((CH3)3CN)(NH2)* had the program's warning on its electronic state: density in vacuum.", "The top had the program's warning on its electronic state: density in vacuum."]}, "run_times": ["a search for a fragment's poses with the learned potential PET-MAD (127 atoms): 2,417 s on 16 vCPUs (Intel Xeon).", "a search for a step's saddles with the learned potential PET-MAD (127 atoms): 971 s on 16 vCPUs (AMD EPYC).", "rev-vdW-DF2 search for a saddle and its ends in our DFT code, with the learned potential PET-MAD choosing the steps, 2 runs (127 atoms): 1,162 to 2,014 s each on 16 vCPUs (Intel Xeon).", "rev-vdW-DF2 relaxation of a slab in our DFT code (108 atoms): 56 s on 16 vCPUs (AMD EPYC).", "rev-vdW-DF2 single point on a slab in our DFT code, with a search for lower electronic states, 3 runs (108 to 127 atoms): 31 to 1,487 s each on 16 vCPUs (AMD EPYC, Intel Xeon).", "r²SCAN+rVV10 single point on a slab in our DFT code, with a search for lower electronic states, 2 runs (108 to 127 atoms): 227 to 608 s each on 16 vCPUs (AMD EPYC, Intel Xeon).", "optB88-vdW single point on a slab in our DFT code, with a search for lower electronic states, 2 runs (108 to 127 atoms): 95 to 115 s each on 16 vCPUs (Intel Xeon).", "RPBE single point on a slab in our DFT code, with a search for lower electronic states, 2 runs (108 to 127 atoms): 76 to 122 s each on 16 vCPUs (AMD EPYC, Intel Xeon).", "searches for saddles and their ends with a learned potential, and not DFT (127 atoms): 22 s on one shared H100.", "rev-vdW-DF2 force constants of an adsorbate by finite differences in our DFT code, 4 runs (127 atoms): 545 to 2,108 s each on 16 vCPUs (AMD EPYC, Intel Xeon)."]}